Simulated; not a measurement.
{"formula": "Ca2Zn5In", "space_group": "Cmcm", "property": "optical response and colour of a metal", "method": {"name": "r²SCAN", "program": "dft", "known_error": "In our tests on 21 metals, its reflectance near 633 nm missed the measured one by 4 percentage points in the median, but by 19 to 28 in copper, TiN and AuAl₂, and in an earlier test by 38 in VN."}, "notes": ["The spectrum is that of independent particles, without local fields or spin–orbit coupling. The free electrons' damping isn't calculated, but taken as 0.1 eV. The transitions between bands are smeared by 0.1 eV, and their lifetimes, which would smooth peaks and dips, are left out.", "A reflectance is a flat surface's at normal incidence, and the colour is that of its mirror reflection in daylight. They and ε are means over polarisations. The film is free-standing and has that mean ε, and the sunlight is AM1.5G. The sphere is far smaller than the wavelength, and a value for a range is a mean over photon energy.", "The lowest plasmon is taken as the first energy at which ε₁ rises through zero with an ε₂ under 2, or under 5 if that zero is sharp. The strongest peak of energy loss can lie far higher. Over 8 eV ε₁ often grazes zero, so the plasmon can be many eV wide, and another zero could have counted. Its energy hasn't been tested against measurement."], "structure": {"cell": {"a": 4.374, "b": 16.243, "c": 9.243}, "sites": [["Ca", "4a", 0, 0, 0], ["Ca", "4c", 0, 0.2029, 0.25], ["Zn", "4c", 0, 0.3915, 0.25], ["Zn", "8f", 0, 0.1846, 0.6122], ["Zn", "8f", 0, 0.3427, 0.5132], ["In", "4c", 0, 0.5573, 0.25]], "relaxed_in": "r²SCAN", "starting_structure": "a calculated one from the Alexandria database"}, "values": {"unscreened_plasma_energy_of_free_electrons_eV": 4.21, "least_unscreened_plasma_energy_over_polarisations_eV": 3.17, "polarisation_of_plasmon_and_onset": "along a", "lowest_plasmon_eV": 11.54, "interband_onset_eV": null, "reflectance_percent": {"450 nm": 55, "550 nm": 67, "633 nm": 69, "650 nm": 70}, "permittivity_at_633_nm": {"ε1": -11, "ε2": 15}, "interband_ε2": {"0.5 eV": 100, "0.75 eV": 65, "1 eV": 48, "1.25 eV": 31, "1.5 eV": 21, "2 eV": 15, "3 eV": 9.2, "5 eV": 4.4}, "plasmonic_quality_−ε1/ε2_at_633_nm": 0.73, "colour_CIELAB": {"L*": 85, "a*": 0, "b*": 10, "C*": 10}, "sunlight_absorbed_by_an_opaque_piece_percent": 29, "daylight_through_a_10_nm_film_percent": 31, "width_of_hyperbolic_range_eV": 0.0, "absorption_of_a_small_sphere_in_water_um2_per_um3": {"400 to 700 nm": 22, "700 to 1350 nm": 3.7}, "mean_interband_ε2_from_800_to_2500_nm": 49}, "ground_state": {"method": "r²SCAN", "program": "dft", "energy_above_hull_meV_per_atom": 37, "magnetic_order": "none"}, "notes_on_the_results": {"notes": ["The free electrons' plasma energy is 4.21 eV (5.0 along a, 3.2 along b and 4.2 along c). The plasmon is given for light polarised along a, where the crystal conducts best. With the transitions between bands, the lowest plasmon lies at 11.54 eV, where that polarisation's ε₁ rises through zero and ε₂, with the free electrons' part, is 0.51.", "For light polarised along a, the ε₂ of the transitions between bands is already over 1 at 0.3 eV, the lowest energy that is looked at, so no onset is given. A clear window, in which it stays under 1 just above the plasmon, is looked for only where the plasmon lies under 5 eV.", "At 633 nm, by axis, ε is −10 + 21i along a, −9.1 + 16i along b and −14 + 7.8i along c. Depending on the polarisation, it reflects 65% along a, 64% along b and 79% along c, a contrast of 15 points.", "The absorption of a small sphere of it in water has no strong, clear peak between 0.5 and 5 eV, but rises to 122 μm² per μm³ by 5 eV. The sphere's plasmon needs ε₁ near −3.5 and a small ε₂."]}, "run_times": {"this_property": ["r²SCAN single point with independent-particle optics (16 atoms, 240 k-points, 120-point k-mesh for the optics, 210 bands, k·p interpolation between the k-points): 84 s on 16 vCPUs (AMD EPYC)."]}}